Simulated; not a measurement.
{"material": "amorphous Ta₈₁Bi₁₂Zr₇ oxide", "family": "optical oxide films and glasses", "design": {"base": "Ta", "second": "Bi", "second_percent": 12, "third": "Zr", "third_percent": 7, "fourth": null, "fourth_percent": 0}, "nominal_atomic_percent": {"Bi": 3.59, "O": 70.1, "Ta": 24.22, "Zr": 2.09}, "method": "One cell of this glass, which learned potentials quenched from the melt and DFT then relaxed. One cell's values scatter about the glass's. Springs kept the hot anions from pairing. So fast a quench leaves more disorder than a real glass has, and the composition may really crystallise or unmix. VASP then calculated the cells in r²SCAN+rVV10 at one k-point, without spin. A cell counts as relaxed if no force is over 0.15 eV/Å. A learned potential proposes how the ions follow a strain or a field, and directions in which it slides are pinned. That can leave one cell's modulus a fifth too high. The moduli are Voigt's averages, an upper bound. Neighbours are counted within 1.32 times the cation's usual distance to its three nearest anions, and their means are over the cations. The mean bond length averages each kind of bond's median. The formation energy is from the elements' crystals and molecules, whose runs had their own cutoff and k-meshes, with no correction. The electrons' responses are plain r²SCAN's. The spectrum is of independent electrons on a finer mesh, with the empty bands raised by HSE06's shift. Tauc's line is fitted where α is 30,000 to 200,000 per cm, and no gap is given where it ends well below the cells' lowest transitions. The index is at 633 nm, from ε∞ in a finite field, with that spectrum's dispersion.", "check_against_measurements": {"summary": "Against measurements on dense films and bulk glasses of oxides and oxynitrides, this method's mean error, and its root-mean-square error in a change, were: density 1% low and 5% (45 cases); Young's modulus 18% low and 21% (29 cases); index 1% high and 3% (34 cases); dielectric constant κ 3% low and 37% (76 cases); Tauc gap 13% low and 23% (31 cases, and 1 with no value). Over amorphous materials of all sorts, they were 1% high and 2% for 50 bond lengths, and 1% high and 13% for 53 coordination numbers. No formation energy or thermal conductivity was compared.", "properties": {"density": {"bar": "met", "least_change_taken_as_resolved": "12%"}, "Young's modulus": {"bar": "missed, with an error in a change of 21% (23% among films), against a bar of 11% and 64% for predicting no change", "least_change_taken_as_resolved": "26%"}, "refractive index": {"bar": "missed, with an error in a change of 4.1% among films, against a bar of 3.5% and 19% for predicting no change", "least_change_taken_as_resolved": "7%"}, "dielectric constant κ": {"bar": "missed, with an error in a change of 37% (45% among films), against a bar of 15% and 90% for predicting no change", "least_change_taken_as_resolved": "57%"}, "Tauc gap": {"bar": "missed, with an error in a change of 23%, against a bar of 9% and 39% for predicting no change", "least_change_taken_as_resolved": "26%"}, "mean bond length": {"bar": "missed, with an error in a change of 2.7% among films, against a bar of 2% and 22% for predicting no change", "least_change_taken_as_resolved": "4%"}, "mean coordination number": {"bar": "missed, with an error in a change of 13% (15% among films), against a bar of 10% and 69% for predicting no change", "least_change_taken_as_resolved": "17%"}}}, "atoms_in_the_cell": {"Bi": 4, "O": 70, "Ta": 24, "Zr": 2}, "density_g_per_cm3": 7.685, "youngs_modulus_gpa": 87.132, "mean_coordination": 5.867, "mean_bond_length_angstrom": 2.03, "formation_energy_ev_per_atom": -2.9, "static_dielectric_constant": 19.033, "refractive_index": 2.166, "tauc_gap_ev": 4.463, "bulk_modulus_gpa": 71.443, "shear_modulus_gpa": 33.597, "electronic_dielectric_constant": 4.486, "hse06_gap_between_levels_at_gamma_ev": 4.536, "failures": [], "structure_from_the_learned_potential": {"cubic_cell_side_angstrom": 11.27, "positions_angstrom": {"Bi": [[2.907, 0.254, 0.004], [10.372, 2.001, 0.467], [8.811, 2.113, 4.036], [10.221, 7.819, 1.359]], "O": [[9.856, 0.781, 9.468], [3.746, 3.181, 0.591], [1.826, 4.646, 7.478], [1.874, 6.868, 0.03], [4.634, 6.79, 5.059], [8.543, 7.089, 5.265], [9.933, 4.128, 3.828], [2.986, 2.164, 6.623], [9.1, 0.667, 6.504], [5.296, 8.648, 8.668], [8.535, 0.759, 0.313], [10.347, 1.249, 2.617], [6.313, 6.508, 7.199], [2.683, 10.701, 6.551], [2.7, 4.675, 9.869], [4.499, 10.565, 4.322], [4.541, 6.64, 10.282], [6.734, 10.4, 2.219], [6.735, 8.902, 5.998], [3.208, 9.332, 0.104], [6.41, 11.068, 10.5], [10.431, 5.935, 11.208], [1.564, 11.26, 9.62], [1.608, 5.371, 3.096], [1.792, 6.04, 5.409], [3.292, 7.566, 2.459], [5.593, 8.108, 0.931], [6.085, 0.074, 7.12], [1.498, 0.584, 4.553], [6.571, 5.155, 11.138], [0.211, 10.94, 7.402], [2.522, 8.347, 4.892], [4.925, 4.628, 8.864], [3.039, 2.189, 9.066], [3.989, 5.52, 1.074], [10.951, 9.863, 4.1], [10.113, 9.175, 9.354], [8.727, 5.331, 9.243], [8.427, 8.971, 0.391], [9.48, 3.102, 7.513], [7.321, 1.876, 2.403], [8.303, 6.617, 1.326], [10.888, 6.889, 3.836], [1.034, 3.454, 5.009], [2.096, 10.175, 2.855], [3.984, 4.686, 3.607], [11.084, 3.815, 9.631], [3.297, 6.783, 7.569], [6.027, 2.696, 10.958], [4.015, 11.193, 8.82], [7.465, 11.225, 4.635], [9.392, 9.354, 6.404], [1.146, 4.151, 0.792], [6.61, 2.454, 4.769], [10.803, 5.317, 6.435], [8.929, 8.587, 3.043], [0.26, 6.161, 8.78], [6.685, 5.15, 4.709], [6.487, 7.789, 3.507], [7.749, 10.172, 8.486], [5.046, 0.917, 1.682], [0.762, 1.983, 7.664], [8.915, 3.66, 0.692], [4.551, 4.094, 6.458], [1.375, 8.375, 8.137], [2.279, 2.6, 2.854], [11.231, 7.798, 6.288], [1.176, 0.769, 1.127], [4.28, 2.119, 4.291], [10.829, 9.97, 1.26]], "Ta": [[3.099, 6.621, 4.083], [3.749, 7.653, 0.603], [2.751, 10.163, 4.69], [6.658, 7.062, 5.268], [6.602, 1.27, 0.681], [4.925, 6.782, 8.392], [2.706, 4.118, 1.927], [2.369, 2.19, 4.776], [0.064, 5.067, 4.524], [5.337, 3.872, 4.826], [9.947, 8.311, 4.688], [8.491, 5.295, 11.262], [3.298, 3.723, 8.028], [7.117, 8.645, 1.943], [5.702, 10.485, 8.773], [10.279, 1.365, 7.774], [0.356, 10.959, 2.565], [2.219, 0.649, 8.001], [10.182, 4.683, 8.277], [4.791, 4.5, 10.864], [10.988, 9.191, 7.733], [1.346, 6.628, 7.204], [7.672, 10.489, 6.352], [1.018, 5.382, 10.6]], "Zr": [[8.688, 10.407, 10.263], [5.803, 0.718, 3.612]]}}, "structure_relaxed_by_dft": {"cubic_cell_side_angstrom": 11.188, "positions_angstrom": {"Bi": [[2.931, 0.312, 11.186], [10.357, 2.056, 0.437], [8.758, 2.12, 4.068], [10.195, 7.78, 1.369]], "O": [[9.831, 0.808, 9.437], [3.647, 3.079, 0.553], [1.766, 4.599, 7.425], [1.834, 6.804, 0.065], [4.621, 6.703, 5.022], [8.527, 7.008, 5.214], [9.811, 4.132, 3.745], [2.99, 2.119, 6.604], [9.06, 0.678, 6.426], [5.292, 8.554, 8.605], [8.499, 0.765, 0.347], [10.305, 1.302, 2.618], [6.332, 6.406, 7.148], [2.667, 10.597, 6.48], [2.673, 4.634, 9.801], [4.501, 10.41, 4.29], [4.46, 6.563, 10.195], [6.713, 10.364, 2.127], [6.708, 8.813, 5.978], [3.198, 9.277, 0.07], [6.366, 10.992, 10.442], [10.34, 5.928, 11.131], [1.54, 11.15, 9.564], [1.57, 5.324, 3.041], [1.775, 5.944, 5.36], [3.265, 7.521, 2.436], [5.563, 8.031, 0.898], [6.043, 0.084, 7.057], [1.46, 0.573, 4.54], [6.496, 5.148, 11.047], [0.23, 10.888, 7.347], [2.462, 8.256, 4.847], [4.906, 4.553, 8.797], [2.993, 2.157, 9.046], [3.959, 5.429, 1.084], [10.941, 9.801, 4.045], [10.073, 9.1, 9.327], [8.615, 5.378, 9.188], [8.375, 8.863, 0.367], [9.333, 3.107, 7.462], [7.263, 1.879, 2.437], [8.235, 6.584, 1.404], [10.845, 6.878, 3.77], [0.972, 3.417, 4.972], [2.124, 10.178, 2.769], [3.931, 4.614, 3.569], [10.951, 3.799, 9.556], [3.31, 6.712, 7.469], [5.974, 2.684, 10.918], [3.977, 11.091, 8.743], [7.451, 11.111, 4.572], [9.352, 9.29, 6.375], [1.07, 4.073, 0.774], [6.568, 2.397, 4.815], [10.676, 5.293, 6.366], [8.866, 8.59, 3.04], [0.242, 6.137, 8.719], [6.678, 5.083, 4.637], [6.441, 7.752, 3.488], [7.722, 10.126, 8.437], [4.985, 0.914, 1.703], [0.759, 2.007, 7.599], [8.805, 3.655, 0.704], [4.487, 4.09, 6.408], [1.417, 8.324, 8.098], [2.238, 2.538, 2.839], [0.005, 7.754, 6.241], [1.154, 0.835, 1.069], [4.248, 2.09, 4.274], [10.701, 9.969, 1.197]], "Ta": [[3.073, 6.55, 4.044], [3.708, 7.597, 0.577], [2.729, 10.07, 4.619], [6.636, 6.981, 5.23], [6.578, 1.246, 0.724], [4.926, 6.689, 8.325], [2.662, 4.058, 1.896], [2.333, 2.174, 4.757], [0.034, 5.045, 4.461], [5.301, 3.827, 4.792], [9.889, 8.274, 4.658], [8.396, 5.295, 0.027], [3.252, 3.68, 7.978], [7.075, 8.575, 1.912], [5.677, 10.399, 8.719], [10.198, 1.403, 7.728], [0.346, 10.933, 2.518], [2.191, 0.61, 7.941], [10.041, 4.7, 8.198], [4.742, 4.408, 10.786], [10.942, 9.132, 7.702], [1.362, 6.579, 7.148], [7.631, 10.416, 6.313], [0.97, 5.334, 10.514]], "Zr": [[8.668, 10.344, 10.227], [5.757, 0.69, 3.615]]}}, "run_times": ["melt and quench on the learned potential PET-MAD-S 1.6 (with VASP's single points, to correct its pressure), 6 runs (100 to 101 atoms): 6,438 to 7,139 s each on 4 vCPUs (AMD EPYC).", "r²SCAN+rVV10 relaxation in VASP, 6 runs (100 to 101 atoms): 887 to 2,314 s each on 16 vCPUs (AMD EPYC, Intel Xeon).", "r²SCAN response to a field in VASP, 4 runs (100 to 101 atoms): 1,849 to 3,669 s each on 16 vCPUs (AMD EPYC).", "r²SCAN+rVV10 force constants in VASP, 4 runs (100 to 101 atoms): 506 to 1,088 s each on 16 vCPUs (AMD EPYC, Intel Xeon).", "r²SCAN+rVV10 elastic constants in VASP, 6 runs (100 to 101 atoms): 853 to 2,043 s each on 16 vCPUs (AMD EPYC, Intel Xeon).", "HSE06 levels in VASP, 4 runs (100 to 101 atoms): 364 to 469 s each on 16 vCPUs (AMD EPYC, Intel Xeon).", "r²SCAN optical spectrum in VASP, 4 runs (100 to 101 atoms): 883 to 1,044 s each on 16 vCPUs (AMD EPYC).", "r²SCAN response to a field in VASP (again, by damped steps, as the Born charges had missed their sum rule), 2 runs (100 atoms): 2,711 to 4,376 s each on 16 vCPUs (AMD EPYC, Intel Xeon)."]}